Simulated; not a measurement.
{"formula": "Mg2B2O5", "space_group": "P-1", "property": "surface energy and band edges", "of": {"face": "(1 0 -1)", "termination": "O, with Mg at 0.31 Å beneath it as cut"}, "method": {"name": "r²SCAN on a slab, with HSE06 for the band edges that are marked so", "program": "dft", "known_error": "In our tests on ten faces, ionisation energies were on average 0.4 eV off in HSE06 and 0.8 in r²SCAN, and up to 1.1 and 1.7 too low (MgO), and seven faces' affinities 0.3 and 0.4 eV off on average, and up to 0.9 and 1.2; the surface energy is untested."}, "notes": ["The band edges are the crystal's own, and leave out the face's states in the gap.", "The cut parts a slightly buckled plane of atoms, and a face that ends in the whole plane can have very different values.", "The cut breaks 13.8 Mg–O (1.98 to 2.22 Å) bonds per nm², for the two new faces together.", "The slab is bare and stoichiometric. A learned potential (PET-OMat) chose its cut and starting positions, from which r²SCAN relaxed it, with its middle held. A reconstruction may have been missed.", "The remaining notes are on the crystal's structure and ground state.", "The gap in r²SCAN is typically 20 to 30% too narrow, by our tests."], "caution": "Some of these results are doubtful; see the notes after them.", "values": {"surface_energy_J_per_m2": 0.84, "ionisation_energy_eV": 6.57, "electron_affinity_eV": 0.53, "ionisation_energy_hse06_eV": 7.45, "electron_affinity_hse06_eV": 0.28, "gap_at_face_eV": 4.62, "filled_surface_states_above_valence_top_eV": 0.54, "empty_surface_states_below_conduction_bottom_eV": 0.87, "tensile_surface_stress_averaged_over_directions_N_per_m": 0.9, "outer_atoms_move_out_from_slab_middle_A": {"O": 0.06}}, "structure": {"cell": {"a": 3.111, "b": 6.162, "c": 9.202, "alpha": 104.43, "beta": 90.26, "gamma": 92.08}, "sites": [["Mg", "2i", 0.2313, 0.2098, 0.3543], ["Mg", "2i", 0.2657, 0.6271, 0.8973], ["B", "2i", 0.1644, 0.1205, 0.8308], ["B", "2i", 0.1995, 0.6817, 0.3569], ["O", "2i", 0.0632, 0.8618, 0.3001], ["O", "2i", 0.2357, 0.3042, 0.9466], ["O", "2i", 0.2416, 0.4775, 0.2583], ["O", "2i", 0.2708, 0.7249, 0.5053], ["O", "2i", 0.2771, 0.9069, 0.8197]], "relaxed_in": "r²SCAN", "starting_structure": "a measured one from the Crystallography Open Database", "slab": {"atoms": 108, "thickness_A": 17.7, "surface_cell": {"a": 6.16, "b": 9.7, "gamma": 104.4}}}, "ground_state": {"method": "r²SCAN", "program": "dft", "energy_above_hull_meV_per_atom": 0, "magnetic_order": "none"}, "notes_on_the_results": {"notes": ["The lowest of the face's empty states lies only 1.41 eV under the vacuum level, and so may reach well outside the face.", "The gap is wider than any in our tests, so the band edges may be off by more than in those.", "Another cut of this face gives 0.82 J/m²."]}, "run_times": {"this_property": ["The learned potential PET-OMat, first guess at the structure, which DFT may not use (18 atoms): 8 s on 4 vCPUs (Intel Xeon).", "The learned potential PET-OMat, screening and relaxations of candidate slabs, 3 runs (at most 128 atoms): from 1.8 min (1 face) to 11 min (14 faces) on 16 vCPUs (AMD EPYC), summing to 15 min.", "r²SCAN relaxation in a fixed cell, 6 runs (cell with vacuum): from 14 s (72 atoms, 6 k-points, 5 steps) to 42 s (108 atoms, 6 k-points, 5 steps) on 16 vCPUs, summing to 2.7 min.", "r²SCAN relaxation in a fixed cell, 2 runs (cell with vacuum): 32 s (36 atoms, 12 k-points, 5 steps) and 2.2 min (72 atoms, 6 k-points, 7 steps) on 4 vCPUs (Intel Xeon).", "r²SCAN single point, 7 runs: from 7 s (18 atoms, 108 k-points) to 48 s (72 atoms, 8 k-points, cell with vacuum) on 4 vCPUs, summing to 2.7 min.", "r²SCAN single point, 8 runs (cell with vacuum): from 13 s (72 atoms, 4 k-points) to 36 s (108 atoms, 12 k-points) on 16 vCPUs (AMD EPYC), summing to 3.0 min.", "r²SCAN single point with band energies, 4 runs (cell with vacuum): from 32 s (54 atoms, 21 k-points, bands at 29 k-points) to 66 s (108 atoms, 8 k-points, bands at 17 k-points) on 16 vCPUs (AMD EPYC), summing to 3.7 min.", "r²SCAN single point with band energies, 2 runs (18 atoms, bands at 1 k-point): 7 s (30 k-points) and 10 s (48 k-points) on 4 vCPUs (AMD EPYC).", "HSE06 single point with band energies (18 atoms, 30 k-points, bands at 1 k-point): 15 s on 16 vCPUs (AMD EPYC).", "HSE06 single point, 4 runs (cell with vacuum): from 4.7 min (36 atoms, 8 k-points) to 19 min (72 atoms, 4 k-points) on 16 vCPUs (AMD EPYC), summing to 56 min.", "Together these used 22 vCPU-hours.", "These runs were for 4 cuts of its faces together."]}}